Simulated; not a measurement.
{"formula": "CrTiO4", "space_group": "P2_1/c", "property": "magnetic ground state among collinear orders", "method": {"name": "r²SCAN+U (U = 1 eV on Cr and 1.4 eV on Ti)", "program": "dft", "known_error": "On oxides and halides with a U in our tests, it told rightly whether a magnet has a net moment or is an antiferromagnet in 158 of 184, missed measured ordered moments by 0.3 μB on average, and gave an order to 10 of 11 that really have none. Its competing phases and elements may have used one too. Put on one zero, their energies agreed within 0.13 meV per atom in nine of ten, but about one magnetic run in fifty ended in another state."}, "notes": ["The moments are spins alone, and a site's is that within a sphere whose radius is about 0.4 of its atom's shortest bond.", "A label such as O1 counts that element's sites, in the structure's order.", "The polarisation is averaged over about 0.1 eV."], "caution": "Some of these results are doubtful; see the notes after them.", "structure": {"cell": {"a": 5.387, "b": 4.504, "c": 5.369, "beta": 113.5}, "sites": [["Cr", "2a", 0, 0, 0], ["Ti", "2d", 0.5, 0, 0.5], ["O", "4e", 0.1459, 0.2048, 0.3473], ["O", "4e", 0.3452, 0.6932, 0.649]], "relaxed_in": "r²SCAN+U (U = 1 eV on Cr and 1.4 eV on Ti)", "starting_structure": "a calculated one from the Alexandria database"}, "values": {"magnetic_order": "ferromagnetic", "kind_of_order_is_decided_in_this_method": true, "net_moment_μB_per_formula_unit": 2.0, "magnetisation_T": 0.39, "site_moments_μB": {"Cr": 1.83, "Ti": 0.04, "O1": -0.1, "O2": -0.03}, "spin_polarisation_at_fermi_level_percent": 100, "whole_band_gap_of_the_insulating_spin_eV": 2.39, "list_of_orders": [{"order": "parallel spins", "energy_meV_per_magnetic_atom": 0}, {"order": "spins opposed in none of the Cr–Cr pairs at 3.50 Å, none at 4.50 Å and all at 5.39 Å", "energy_meV_per_magnetic_atom": 6.6}, {"order": "spins opposed in 1/4 of the Cr–Cr pairs at 3.50 Å, half at 4.50 Å and none at 5.39 Å", "energy_meV_per_magnetic_atom": 26}, {"order": "spins opposed in half of the Cr–Cr pairs at 3.50 Å, all at 4.50 Å and none at 5.39 Å", "energy_meV_per_magnetic_atom": 46}, {"order": "spins opposed in all of the Cr–Cr pairs at 3.50 Å, none at 4.50 Å and none at 5.39 Å", "energy_meV_per_magnetic_atom": 89}]}, "ground_state": {"method": "r²SCAN+U", "program": "dft", "energy_above_hull_meV_per_atom": 50}, "notes_on_the_results": {"notes": ["By their coarse meshes of k-points, the list's energies can be several meV off.", "This is the lowest state found from 17 collinear starts. The list's distances and energies, per Cr, are from rougher runs with fewer k-points, on the structure relaxed from parallel spins. With the two compared states relaxed and with the full k-points, the best other state lies 6.4 meV per Cr higher. The list leaves out further states, from +47 up.", "The electrons with a U may settle in several states, and this is the lowest that a search found in this cell.", "It is a half-metal, with its gap in the minority spin.", "The crystal comes out as a metal with its U, which suits insulators: a U favours moments, and an order of charges or orbitals that would open a gap can be missed."]}}